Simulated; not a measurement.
{"formula": "V6Ru5Ir", "space_group": "P2/m", "property": "plasma frequency and Fermi velocity", "method": {"name": "r²SCAN", "program": "The DFT code and BoltzTraP2 26.3.1", "known_error": "In our tests on 28 metals, its plasma frequencies missed the measured ones by 13% in the median and were mostly too high, most of all in the magnets Fe and FeSn, at 1.7 and 2.6 times the measured."}, "notes": ["BoltzTraP2 interpolated the bands from 10428 irreducible k-points. The sums over the Fermi surface are at 300 K, without spin–orbit coupling. The plasma frequency is Drude's, unscreened. All electrons are taken to have one mean free path λ, which isn't calculated. Correlations that make electrons heavier are left out.", "These are the figures of the magnetic order that is given, and can change much with that order.", "The remaining notes are on the crystal's structure and ground state.", "r²SCAN can give a metal moments that are too large, or that the real one lacks, and can choose the wrong order."], "caution": "The crystal's structure or ground state is in some doubt; see the notes after the results.", "values": {"plasma_frequency_eV": 2.5, "rms_fermi_velocity_1e5_m_per_s": 2.67, "resistivity_times_mean_free_path_1e-16_ohm_m2": 23.7, "lowest_plasma_frequency_eV": 1.73, "highest_plasma_frequency_eV": 3.42, "resistivity_times_mean_free_path_along_best_axis_1e-16_ohm_m2": 13.1, "resistivity_times_mean_free_path_along_worst_axis_1e-16_ohm_m2": 47.7}, "structure": {"cell": {"a": 4.346, "b": 5.769, "c": 6.645, "beta": 103.81}, "sites": [["V", "2i", 0, 0.2469, 0], ["V", "4o", 0.369, 0.2492, 0.646], ["Ru", "1d", 0.5, 0, 0], ["Ru", "2m", 0.1124, 0, 0.3138], ["Ru", "2n", 0.1116, 0.5, 0.3125], ["Ir", "1e", 0.5, 0.5, 0]], "relaxed_in": "r²SCAN", "starting_structure": "a calculated one from the Alexandria database"}, "ground_state": {"method": "r²SCAN", "program": "dft", "energy_above_hull_meV_per_atom": 27, "magnetic_order": "antiferromagnetic"}, "notes_on_the_results": {"notes": ["The plasma frequency is 3.42 eV along b, 2.03 at 23° from [10−1] and 1.73 along [101], with a root mean square of 2.50. On their own k-mesh, these sums have 0.45 states per eV and atom at the Fermi level.", "The resistivity times λ is 13.1 × 10⁻¹⁶ Ω m² along b, 34.5 at 22° from [10−1] and 47.7 at 2° from [101], with a harmonic mean of 23.7.", "The remaining notes are on the crystal's structure and ground state.", "The crystal's relaxation began in space group Cmmm with 12 atoms in the primitive cell, and didn't keep that symmetry.", "Against the structure on which the magnetic orders were first compared, the lowest one's relaxation strains the crystal by up to 4.7% and shifts atoms by up to 0.20 Å."]}, "run_times": {"this_property": ["r²SCAN single point with band energies, 70 runs (24 atoms, 294 k-points, spin-polarised): from 70 s to 5.8 min (both of those: bands at 282 k-points) on 16 vCPUs, summing to 3.4 h.", "BoltzTraP2, band interpolation and Boltzmann transport, 4 runs (24 atoms, 30 bands): from 5 s (70 irreducible k-points) to 16 s (1,328 irreducible k-points) on 4 vCPUs (AMD EPYC), summing to 33 s.", "BoltzTraP2, band interpolation and Boltzmann transport, 2 runs (24 atoms, 30 bands): 43 s (3,792 irreducible k-points) and 8.6 min (10,428 irreducible k-points) on 32 vCPUs.", "Together these used 59 vCPU-hours."]}}